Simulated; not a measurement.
{"formula": "Cs2PbFeBr6", "space_group": "Immm", "property": "band gap", "method": {"name": "HSE06, without phonons or spin–orbit coupling, but for the values that name the coupling", "program": "dft", "known_error": "In our tests on 44 magnetic insulators of 3d metals, HSE06 missed the measured gap, mostly an edge of absorption, by 0.7 eV on average, and was usually too wide."}, "notes": ["Whether the gap is direct is judged in the zone of the magnetic cell, which is twice as large as the crystal's primitive cell and folds its bands.", "Excitations within a partly filled d shell can absorb light far below this gap.", "That is with the moments along c, and is only an estimate, since a magnet's band edges may be other states in the two methods.", "The remaining notes are on the crystal's structure and ground state.", "r²SCAN+U+rVV10 can choose the wrong magnetic order, or give one to a crystal that really has none.", "With a U, an order of the d orbitals can distort a crystal far more than it really does."], "values": {"band_gap_eV": 3.26, "gap_type": "indirect", "least_direct_gap_eV": 3.35, "band_gap_with_spin_orbit_eV": 3.05, "sizes_of_the_largest_moments_within_atomic_spheres_μB": {"Fe": 3.62}}, "structure": {"cell": {"a": 7.851, "b": 7.894, "c": 11.182}, "sites": [["Cs", "4i", 0, 0, 0.2506], ["Pb", "2b", 0, 0.5, 0.5], ["Fe", "2d", 0.5, 0, 0.5], ["Br", "4j", 0.5, 0, 0.2636], ["Br", "8n", 0.2346, 0.2649, 0]], "relaxed_in": "r²SCAN+U+rVV10 (U = 2.5 eV on Fe)", "starting_structure": "a calculated one from the Alexandria database"}, "ground_state": {"method": "r²SCAN+U+rVV10", "program": "dft", "energy_above_hull_meV_per_atom": 30, "band_gap_eV": 2.68, "band_gap_with_spin_orbit_eV": 2.47, "magnetic_order": "antiferromagnetic"}, "notes_on_the_results": {"notes": ["The gap with spin–orbit coupling is HSE06's, less the 0.21 eV that the coupling takes from the gap in r²SCAN+U+rVV10 on this structure.", "The remaining notes are on the crystal's structure and ground state.", "The crystal's structure is within 0.1 Å of space group Fm-3m.", "The crystal's relaxation began in space group Fm-3m with 10 atoms in the primitive cell, and didn't keep that symmetry."]}, "run_times": {"this_property": ["HSE06 single point with band energies (20 atoms, 15 k-points, bands at 7 k-points, spin-polarised): 49 s on 32 vCPUs (Intel Xeon)."]}}